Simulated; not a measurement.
{"formula": "BaMg2Sb2", "space_group": "P-3m1", "property": "self-trapping of a carrier as a small polaron", "of": {"carrier": "hole"}, "method": {"name": "r²SCAN+rVV10 supercell at one k-point, searched from several distortions in PBEsol, with the carrier's self-interaction avoided by taking its energy from an orbital of the distorted, neutral cell and its forces from a run with a twentieth of it", "program": "VASP 6.6.1, with our DFT code for the permittivities", "known_error": "In 34 cases in oxides and halides, of which only three were free holes, it agreed with measurement on whether a carrier traps itself."}, "notes": ["A starting distortion around a single atom was calculated for Sb, and for no other element.", "The values leave out spin–orbit coupling.", "The remaining notes are on the crystal's structure and ground state.", "Without spin–orbit coupling, a narrow gap in r²SCAN+rVV10 of a compound of Sb, Te, Hg or Tl can be too wide as well as too narrow.", "With spin–orbit coupling a gap in r²SCAN+rVV10 is usually too narrow, so it needn't be nearer the real one than the gap without."], "caution": "The crystal's structure or ground state is in some doubt; see the notes after the results.", "structure": {"cell": {"a": 4.773, "c": 8.145}, "sites": [["Ba", "1a", 0, 0, 0], ["Mg", "2d", "1/3", "2/3", 0.3764], ["Sb", "2d", "1/3", "2/3", 0.7316]], "relaxed_in": "r²SCAN+rVV10", "starting_structure": "a measured one from the Crystallography Open Database"}, "values": {"trapping_energy_eV": 0.0}, "ground_state": {"method": "r²SCAN+rVV10", "program": "our DFT code", "energy_above_hull_meV_per_atom": 0, "magnetic_order": "none"}, "notes_on_the_results": {"notes": ["The supercell has 50 atoms, and its images lie 11.6 Å apart. In that cell, at one mean-value k-point, away from Γ, VASP relaxed one starting distortion with PBEsol, in which it never bound the hole, and then that one with r²SCAN+rVV10. In r²SCAN+rVV10, at that k-point, the undistorted cell's highest filled orbital is 89% on Sb and 6% on Mg, counting only what lies within spheres about the atoms.", "No self-trapped hole was found. From the likeliest starting structure it spread too far to count as localised in both functionals, even when the forces that it exerts on the atoms were artificially increased. So the trapping energy is given as 0. A large polaron, wider than the cell, isn't ruled out.", "The remaining notes are on the crystal's structure and ground state.", "Learned potentials relaxed some other structures of this formula and put them higher, and DFT didn't calculate them, so one may still be lower."]}, "run_times": {"this_property": ["Our DFT code, r²SCAN single point, 2 runs (5 atoms): 6 s (75 k-points) and 9 s (288 k-points) on 4 vCPUs.", "Our DFT code, r²SCAN single point with band energies, 3 runs (5 atoms, 75 k-points): from 7 s (bands at 18 k-points) to 12 s (bands at 68 k-points) on 4 vCPUs (AMD EPYC), summing to 30 s.", "Our DFT code, r²SCAN DFPT Γ-point phonons, permittivity and Born charges with their ground state (5 atoms, 144 k-points, 405-point k-mesh for the density and further k-points of its own for the field's response): 33 s on 16 vCPUs (AMD EPYC).", "pydefect, finite-size charge corrections: 2 s on 4 vCPUs (Intel Xeon)."]}}